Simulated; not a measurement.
{"formula": "Cd5SeS4", "space_group": "R3m", "property": "infrared spectrum", "method": {"name": "r²SCAN+rVV10, from the harmonic vibrations at Γ and the Born charges, with the response to a field in r²SCAN", "program": "dft", "known_error": "In our tests of r²SCAN on 200 measured infrared and Raman lines of 41 crystals, half of the frequencies were within 1.6% and nine in ten within 7%, soft ones worst, but no intensity was compared with a measurement."}, "notes": ["By symmetry, the optical modes are 9A1 + 9E, seen in both Raman and infrared spectra.", "Only a few kinds of bond are examined in naming a mode's motion, so it may also stretch others.", "The lines are at their harmonic, transverse frequencies. Stability away from Γ wasn't calculated. Intensities are areas, averaged over directions and for a mole of the formula as it's written. A relative one has the largest as 100. Brackets give the direction of the field that is absorbed. Only the main shares of the kinetic energy are given.", "The remaining notes are on the crystal's structure and ground state.", "The gap in r²SCAN+rVV10 is typically 20 to 30% too narrow, by our tests."], "structure": {"cell": {"a": 4.171, "c": 51.13}, "sites": [["Cd", "3a", 0, 0, 0], ["Cd", "3a", 0, 0, 0.1965], ["Cd", "3a", 0, 0, 0.3987], ["Cd", "3a", 0, 0, 0.5955], ["Cd", "3a", 0, 0, 0.7976], ["Se", "3a", 0, 0, 0.6471], ["S", "3a", 0, 0, 0.0494], ["S", "3a", 0, 0, 0.2461], ["S", "3a", 0, 0, 0.4483], ["S", "3a", 0, 0, 0.8472]], "relaxed_in": "r²SCAN+rVV10", "starting_structure": "a calculated one from the Alexandria database"}, "values": {"infrared_active_lines": 18, "strongest_line_cm-1": 232, "its_intensity_km_per_mol": 1402, "total_intensity_km_per_mol": 2588, "highest_polar_longitudinal_frequency_cm-1": 299, "lines": [{"frequency_cm-1": 25, "symmetry": "E (⊥ c)", "relative_intensity": 0, "raman_active": true, "kinetic_energy": "Cd 71%, Se 20%"}, {"frequency_cm-1": 28, "symmetry": "E (⊥ c)", "relative_intensity": 0, "raman_active": true, "kinetic_energy": "Cd 79%, S 18%"}, {"frequency_cm-1": 35, "symmetry": "E (⊥ c)", "relative_intensity": 0, "raman_active": true, "kinetic_energy": "Cd 80%, S 15%"}, {"frequency_cm-1": 38, "symmetry": "E (⊥ c)", "relative_intensity": 0, "raman_active": true, "kinetic_energy": "Cd 83%, S 17%"}, {"frequency_cm-1": 78, "symmetry": "A1 (∥ c)", "relative_intensity": 0, "raman_active": true, "kinetic_energy": "Cd 75%, Se 15%"}, {"frequency_cm-1": 82, "symmetry": "A1 (∥ c)", "relative_intensity": 0, "raman_active": true, "kinetic_energy": "Cd 84%, S 16%"}, {"frequency_cm-1": 127, "symmetry": "A1 (∥ c)", "relative_intensity": 0, "raman_active": true, "kinetic_energy": "Cd 92%"}, {"frequency_cm-1": 130, "symmetry": "A1 (∥ c)", "relative_intensity": 0, "raman_active": true, "kinetic_energy": "Cd 94%"}, {"frequency_cm-1": 180, "symmetry": "E (⊥ c)", "relative_intensity": 18, "raman_active": true, "kinetic_energy": "Se 61%, Cd 38%", "motion": "stretches Cd–Se"}, {"frequency_cm-1": 193, "symmetry": "A1 (∥ c)", "relative_intensity": 22, "raman_active": true, "kinetic_energy": "Se 62%, Cd 32%", "motion": "stretches Cd–Se"}, {"frequency_cm-1": 232, "symmetry": "E (⊥ c)", "relative_intensity": 100, "raman_active": true, "kinetic_energy": "S 78%, Cd 21%", "motion": "stretches Cd–S"}, {"frequency_cm-1": 238, "symmetry": "E (⊥ c)", "relative_intensity": 0, "raman_active": true, "kinetic_energy": "S 80%, Cd 20%", "motion": "stretches Cd–S"}, {"frequency_cm-1": 244, "symmetry": "E (⊥ c)", "relative_intensity": 4, "raman_active": true, "kinetic_energy": "S 82%, Cd 18%", "motion": "stretches Cd–S"}, {"frequency_cm-1": 249, "symmetry": "E (⊥ c)", "relative_intensity": 0, "raman_active": true, "kinetic_energy": "S 83%, Cd 17%", "motion": "stretches Cd–S"}, {"frequency_cm-1": 250, "symmetry": "A1 (∥ c)", "relative_intensity": 40, "raman_active": true, "kinetic_energy": "S 74%, Cd 17%", "motion": "stretches Cd–S"}, {"frequency_cm-1": 296, "symmetry": "A1 (∥ c)", "relative_intensity": 0, "raman_active": true, "kinetic_energy": "S 84%, Cd 16%", "motion": "stretches Cd–S"}, {"frequency_cm-1": 297, "symmetry": "A1 (∥ c)", "relative_intensity": 0, "raman_active": true, "kinetic_energy": "S 89%", "motion": "stretches Cd–S"}, {"frequency_cm-1": 299, "symmetry": "A1 (∥ c)", "relative_intensity": 0, "raman_active": true, "kinetic_energy": "S 94%", "motion": "stretches Cd–S"}]}, "ground_state": {"method": "r²SCAN+rVV10", "program": "dft", "energy_above_hull_meV_per_atom": 7, "magnetic_order": "none"}, "notes_on_the_results": {"notes": ["The Born charges, as means over directions and each element's atoms, are 2.19 for Cd, −2.06 for Se and −2.22 for S."]}, "run_times": {"this_property": ["r²SCAN+rVV10 finite-difference Γ-point phonons with their ground state (10 atoms, 121 k-points): 5.7 min on 4 vCPUs (Intel Xeon 6975P-C).", "r²SCAN DFPT permittivity and Born charges with their ground state (10 atoms, 121 k-points, further k-points of its own for the field's response): 65 s on 16 vCPUs (AMD EPYC).", "Together these used 40 vCPU-minutes."]}}